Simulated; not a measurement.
{"title": "First ligand exchange, on hydroxylated wurtzite ZnO(0001), with 5.6 bridging OH per nm²: SnCl₄ binds at O–H and loses Cl as HCl", "sort": "first ligand exchange", "process": "Steps of this sort occur in a precursor's half-cycle of atomic layer deposition. These molecules and this surface are one of many combinations that were calculated for comparison, and need not be a working process.", "equation": "O–H* + SnCl₄ → O–SnCl₃* + HCl", "notation": "A star marks what is bound to the surface.", "surface": "hydroxylated wurtzite ZnO(0001), with 5.6 bridging OH per nm²", "molecules": ["SnCl₄, tin tetrachloride", "HCl, hydrogen chloride"], "series": [{"series": "on several surfaces: SnCl₄ binds at X–H and loses Cl as HCl", "what_changes": "the surface", "here": "hydroxylated wurtzite ZnO(0001), with 5.6 bridging OH per nm²"}, {"series": "on hydroxylated wurtzite ZnO(0001), with 5.6 bridging OH per nm²: MCl₄ binds at O–H and loses Cl as HCl", "what_changes": "the central atom M", "here": "Sn"}, {"series": "on hydroxylated wurtzite ZnO(0001), with 5.6 bridging OH per nm²: SnL₄ binds at O–H and loses L as HL", "what_changes": "the ligand L", "here": "Cl"}], "method": {"slab": "The slab was cut from the bulk crystal, with 4 bilayers, of which the lowest 2 are held. It has one OH for every two top Zn, at places that were sought with the learned potential PET-MAD and ranked in r²SCAN+rVV10. Its back has H on half of the O, which fills its bands. The cell has r²SCAN+rVV10's own lattice constants. The slab is undoped, so the field of the crystal's spontaneous polarisation isn't screened by carriers. For this record DFT relaxed all but the 54 held atoms of the slab's 114 (Zn₄₈H₁₂O₅₄), in a periodic cell of 11.17 by 11.17 Å at 120° (1.08 nm²) that is 27.5 Å high. Any DFT that went into making the slab beforehand, as for its lattice constants, was done in our DFT code, another plane-wave PAW code.", "dft": "Plane-wave PAW DFT in VASP 6.6.1, with a cutoff of 500 eV, the Γ point alone, Gaussian smearing of 0.01 eV and a dipole correction. Each gas is one molecule in a box, at the same cutoff. The PAW datasets are VASP's Cl_h, H_GW, O_GW_new, Sn_d and Zn_GW, whose projectors are applied in real space on slabs. Structures were converged on r²SCAN+rVV10's own forces, to 0.03 eV/Å unless a doubt says otherwise, by our optimiser, in which a learned potential only chooses the next point. Each energy is then a single point from a fresh start, with its total moment held at a whole number. Where a closed shell on a slab had orbitals that polarise easily, or a narrow gap, a start with opposed moments was tried too, and a triplet if that won, if the gap was narrow or, in r²SCAN+rVV10, if one atom had filled and empty levels close together. A molecule with a small gap was tried at other total moments. Other methods began from r²SCAN+rVV10's moments, and on a slab kept an open shell's total. The lowest state is given, and that search can miss a lower one. The values in HSE06-D3(BJ), rev-vdW-DF2 and RPBE are such single points on r²SCAN+rVV10's structures, and not those methods' own minima or saddles. RPBE has no dispersion term, so can put a state that dispersion binds, as it does a large adsorbed molecule, far too high. The values on a finer k-mesh are single points on the same structures. Short launches in RPBE start each run, seed its spins, and print the charges of r²SCAN+rVV10's orbitals, which they then hold still. Their energies and forces, of which VASP can warn, aren't used.", "search": "Paths were searched with the potential PET-MAD (PET-MAD-S 1.6, learned from r²SCAN without spin), with D3(BJ) added. From 16 choices of reacting atoms it relaxed 215 poses with the bonds half made, tried to climb from 32 of them to saddles, and drove the bonds from 20 other starts, and found 8 paths, repeats included. The choices were of these sorts: at an OH bonded to three Zn, with that group's own hydrogen; at an OH bonded to three Zn, with the proton of a neighbour, an OH bonded to three Zn; at an O atom bonded to four Zn, with the proton of a neighbour, an OH bonded to three Zn; at an OH bonded to three Zn, with that group's own hydrogen, from a start that also touches an O atom bonded to four Zn; at an OH bonded to three Zn, with that group's own hydrogen, from a start that also touches an OH bonded to three Zn. A second learned potential made 157 further searches for saddles and relaxed 200 poses of the adsorbed gas. 6 of the lowest paths were then tried in DFT. The record gives one that runs downhill from the gas if there is one, and otherwise the lowest, preferring those without side reactions. Each saddle has a negative curvature in DFT, and was followed down on both sides. A lower path, or another reaction altogether, may exist. Any barrier between the gas and the path's start wasn't searched for in DFT.", "zero_point_terms": "They are harmonic, from the vibrations of 10 atoms at and around the reacting bonds, with all the others held. Each is for r²SCAN+rVV10's own states, and needn't suit a method whose value is between others. DFT's are from central differences of 0.03 Å, which soften the turning of an X–H, so that a free H₂'s or HF's reads up to about 200i cm⁻¹. "}, "known_errors": ["This sort of step missed our check against measurements. Against 4 measured apparent activation energies, of silanes with silica's OH and of water with Al–CH₃, with zero-point terms added, r²SCAN+rVV10 was off by 0.27 eV on average (31% of their mean size), and too low in 2. On the same structures the error was 0.26 eV (30%) in HSE06-D3(BJ), 0.28 eV (33%) in rev-vdW-DF2, 0.48 eV (56%) in RPBE. Of 5 differences over 0.3 eV between those cases, r²SCAN+rVV10 had the right sign in 3, and was off by 0.45 eV (55%) on average. One reference was measured in supercritical CO₂, and one is our slope through two measured rates. No barrier of a metal precursor, or on a nitride, was checked. As a rough test of energies, one molecule's ligand exchanges in r²SCAN+rVV10 released this share of a whole cycle's measured heat, which includes the film's condensation: 72% for Al₂O₃. These checks, and any counts of repeated searches, are from calculations in our DFT code, another code. On our DFT code's structures for 81 cases, VASP's barriers and energies differed from that code's by a mean 0.016 eV in r²SCAN+rVV10 (1.4% of their mean size), by 0.009 eV or less in HSE06-D3(BJ) and RPBE (under 1%), and by 0.031 eV in rev-vdW-DF2 (3%). In the 38 quickest of 64 cases that were repeated whole, r²SCAN+rVV10's values differed by a median 0.013 eV (1%). But three of those searches ended with another path or site, and had values up to fourfold, or 1.5 eV, apart.", "In 97 random steps of this kind, searched with one potential, a second search with twice the tries found a path more than 0.1 eV lower, or one with no barrier, in 16, where barriers averaged 0.9 eV. Three slower ones hadn't ended, and neither search can find a mechanism that wasn't among its routes.", "In our DFT code, a finer k-mesh moved barriers and reaction energies by under 0.01 eV on average (under 1%), and by 0.17 eV at most.", "Energies are electronic ones, extrapolated to no smearing, with no zero-point, thermal or entropy terms and no spin–orbit coupling. They hold for this slab and coverage, and the slab's size wasn't varied for this case."], "doubts": ["Some of these results are doubtful; see the notes after them."], "reacting_bonds": {"site_and_mechanism": "at an OH bonded to three Zn, with that group's own hydrogen", "bonds_to_form": ["H112–Cl116", "Sn115–O106"], "bonds_to_break": ["O106–H112"], "bonds_free_to_break_or_stay": ["Sn115–Cl116"]}, "outcome": "Two saddles were found on the path. The path's largest rise is from intermediate 1 to the products apart.", "values": [{"quantity": "barrier", "definition": "The energy of saddle 2 less that of intermediate 1. It's the path's largest rise from a minimum to a later saddle.", "eV": {"r²SCAN+rVV10": 1.49, "HSE06-D3(BJ)": 1.56, "rev-vdW-DF2": 1.37, "RPBE": 1.38, "r²SCAN+rVV10 on a finer k-mesh": 1.5}, "agreement": "The slab's 3 methods with dispersion span 0.19 eV, or 13% of r²SCAN+rVV10's value.", "zero_point_term_to_add_eV": {"r²SCAN+rVV10": -0.13}}, {"quantity": "saddle's energy from the gas", "definition": "The energy of saddle 2 less that of the reactants apart. It's negative where the saddle lies below the gas's level.", "eV": {"r²SCAN+rVV10": -2.01, "HSE06-D3(BJ)": -2.11, "rev-vdW-DF2": -1.69, "RPBE": -0.24, "r²SCAN+rVV10 on a finer k-mesh": -2.02}, "agreement": "The slab's 3 methods with dispersion agree on the sign, and span 0.42 eV, or 21% of r²SCAN+rVV10's value. RPBE, without dispersion, has the same sign as r²SCAN+rVV10.", "zero_point_term_to_add_eV": {"r²SCAN+rVV10": -0.07}}, {"quantity": "reverse barrier, out of an earlier well", "definition": "The energy of saddle 1 less that of intermediate 1. It's the largest such rise on the way back from the path's end. Intermediate 1 comes before the step's own change is complete, and from the path's end back to it the largest rise is only 0.03 eV in r²SCAN+rVV10.", "eV": {"r²SCAN+rVV10": 1.14, "HSE06-D3(BJ)": 1.15, "rev-vdW-DF2": 1.04, "RPBE": 0.91, "r²SCAN+rVV10 on a finer k-mesh": 1.15}, "agreement": "The slab's 3 methods with dispersion span 0.11 eV, or 10% of r²SCAN+rVV10's value.", "zero_point_term_to_add_eV": {"r²SCAN+rVV10": -0.04}}, {"quantity": "largest rise", "definition": "Each method's own largest rise from one state to a later one, between the reactants and the products, among the states that it calculated. In r²SCAN+rVV10 it's from intermediate 1 to the products apart.", "eV": {"r²SCAN+rVV10": 2.15, "HSE06-D3(BJ)": 2.19, "rev-vdW-DF2": 1.94, "RPBE": 1.43, "r²SCAN+rVV10 on a finer k-mesh": 2.15}, "agreement": "The slab's 3 methods with dispersion span 0.25 eV, or 12% of r²SCAN+rVV10's value.", "zero_point_term_to_add_eV": {"r²SCAN+rVV10": -0.15}}, {"quantity": "adsorption energy", "definition": "The energy of the path's start less that of the reactants apart. It's negative where the gas binds, before it reacts. Only places near the reacting sites were searched.", "eV": {"r²SCAN+rVV10": -3.01, "HSE06-D3(BJ)": -3.15, "rev-vdW-DF2": -2.59, "RPBE": -1.34, "r²SCAN+rVV10 on a finer k-mesh": -3.01}, "agreement": "The slab's 3 methods with dispersion agree on the sign, and span 0.56 eV, or 19% of r²SCAN+rVV10's value. RPBE, without dispersion, has the same sign as r²SCAN+rVV10.", "zero_point_term_to_add_eV": {"r²SCAN+rVV10": 0.05}}, {"quantity": "reaction energy", "definition": "The energy of the products apart less that of the reactants apart. It's negative where the step releases energy. The surface after was relaxed from this path's end, and may not be in its lowest form.", "eV": {"r²SCAN+rVV10": -1.35, "HSE06-D3(BJ)": -1.47, "rev-vdW-DF2": -1.13, "RPBE": -0.19, "r²SCAN+rVV10 on a finer k-mesh": -1.36}, "agreement": "The slab's 3 methods with dispersion agree on the sign, and span 0.34 eV, or 25% of r²SCAN+rVV10's value. RPBE, without dispersion, has the same sign as r²SCAN+rVV10.", "zero_point_term_to_add_eV": {"r²SCAN+rVV10": -0.1}}, {"quantity": "reaction energy before anything leaves", "definition": "The energy of the path's end less that of the reactants apart.", "eV": {"r²SCAN+rVV10": -2.04, "HSE06-D3(BJ)": -2.11, "rev-vdW-DF2": -1.72, "RPBE": -0.23, "r²SCAN+rVV10 on a finer k-mesh": -2.04}, "agreement": "The slab's 3 methods with dispersion agree on the sign, and span 0.39 eV, or 19% of r²SCAN+rVV10's value. RPBE, without dispersion, has the same sign as r²SCAN+rVV10.", "zero_point_term_to_add_eV": {"r²SCAN+rVV10": -0.06}}, {"quantity": "desorption energy of what leaves", "definition": "The energy of the products apart less that of the path's end. It includes the surface's relaxation afterwards, and no barrier to it was searched for.", "eV": {"r²SCAN+rVV10": 0.69, "HSE06-D3(BJ)": 0.64, "rev-vdW-DF2": 0.59, "RPBE": 0.04, "r²SCAN+rVV10 on a finer k-mesh": 0.69}, "agreement": "The slab's 3 methods with dispersion agree on the sign, and span 0.10 eV, or 14% of r²SCAN+rVV10's value. RPBE, without dispersion, has the same sign as r²SCAN+rVV10.", "zero_point_term_to_add_eV": {"r²SCAN+rVV10": -0.04}}], "rate_constants": {"about": "log₁₀ of rates in s⁻¹ over one saddle at one site, by harmonic transition-state theory. Each takes its method's energies, and r²SCAN+rVV10's quantum vibrations of the atoms that the zero-point terms cover, with those under 50 cm⁻¹ raised to that. The spread is that of the methods with dispersion. It isn't the whole error, since tunnelling, other paths, anharmonic motion and the other atoms' entropy are left out. None is given where a barrier is too low for the theory, or from a molecule that the method binds by under 3kT. They haven't been checked against measurements, and aren't rates of growth or etching.", "tables": [{"of": "From intermediate 1 over saddle 2. The products lie above this saddle, so the whole step can be far slower.", "rates": [{"celsius": 100, "log10_per_second": {"r²SCAN+rVV10": -5.3, "HSE06-D3(BJ)": -6.2, "rev-vdW-DF2": -3.7, "RPBE": -3.8}, "spread_in_decades": 2.5}, {"celsius": 200, "log10_per_second": {"r²SCAN+rVV10": -1.3, "HSE06-D3(BJ)": -2.0, "rev-vdW-DF2": 0.0, "RPBE": -0.1}, "spread_in_decades": 2.0}, {"celsius": 300, "log10_per_second": {"r²SCAN+rVV10": 1.3, "HSE06-D3(BJ)": 0.8, "rev-vdW-DF2": 2.4, "RPBE": 2.3}, "spread_in_decades": 1.6}, {"celsius": 400, "log10_per_second": {"r²SCAN+rVV10": 3.2, "HSE06-D3(BJ)": 2.7, "rev-vdW-DF2": 4.0, "RPBE": 4.0}, "spread_in_decades": 1.3}]}, {"of": "Backwards from intermediate 1 over saddle 1.", "rates": [{"celsius": 100, "log10_per_second": {"r²SCAN+rVV10": -2.4, "HSE06-D3(BJ)": -2.4, "rev-vdW-DF2": -0.9, "RPBE": 0.8}, "spread_in_decades": 1.5}, {"celsius": 200, "log10_per_second": {"r²SCAN+rVV10": 0.8, "HSE06-D3(BJ)": 0.7, "rev-vdW-DF2": 1.9, "RPBE": 3.3}, "spread_in_decades": 1.2}, {"celsius": 300, "log10_per_second": {"r²SCAN+rVV10": 2.9, "HSE06-D3(BJ)": 2.8, "rev-vdW-DF2": 3.8, "RPBE": 4.9}, "spread_in_decades": 1.0}, {"celsius": 400, "log10_per_second": {"r²SCAN+rVV10": 4.3, "HSE06-D3(BJ)": 4.3, "rev-vdW-DF2": 5.1, "RPBE": 6.1}, "spread_in_decades": 0.8}]}]}, "notes": ["A separate search over sites and conformers found no product of this equation alone that lies more than 0.05 eV below this path's.", "HSE06-D3(BJ)'s exact exchange is on VASP's coarser grid (PRECFOCK = Fast). "], "states": {"about": "All of these are r²SCAN+rVV10's, unless a key names another method. An atom's number is its place in the cell, and a bonded neighbour is any atom within about 1.3 times the sum of the covalent radii, which at a saddle can be a mere contact. Energies count from the surface before the step, with any arriving gas far away. An imaginary wavenumber is from DFT's curvature along a direction that the optimiser's model gave, so its size is roughly a lower limit. Stiff vibrations are the harmonic ones above 1300 cm⁻¹, of the atoms around the reacting bonds alone. A slab's gap and edges are those of the whole thin slab at its k-points, surface states and underside included, so they aren't the material's own. Where a molecule has no bound empty level, its LUMO is a state of its box. The dipole is the whole cell's, and is positive where its positive end is on top. Bader's charges are from VASP's smooth valence density, in basins that critic2 found, and in tests lay up to 0.23 e from those of our DFT code (about 6% of Si's, and 10% of H's). ", "in_order": [{"state": "the surface before the step", "is": "a minimum", "lengths_Å": {"O106–H112": 0.96}, "stiff_vibrations_per_cm": [3816], "bonded_neighbours_Å": {"O106": "H112 0.96, Zn102 2.10, Zn92 2.20, Zn94 2.21", "H112": "O106 0.96"}, "bader_charges_e": {"O106": -1.3, "H112": 0.6}, "gap_eV": {"r²SCAN+rVV10": 1.53, "HSE06-D3(BJ)": 2.82}, "band_edges_from_the_vacuum_eV": {"r²SCAN+rVV10": {"highest_filled": -4.21, "lowest_empty": -2.68}, "HSE06-D3(BJ)": {"highest_filled": -4.97, "lowest_empty": -2.15}}, "dipole_e_Å": 0.35}, {"state": "the arriving gas", "is": "a molecule of SnCl₄", "lengths_Å": {"Sn115–Cl116": 2.3}, "bonded_neighbours_Å": {"Sn115": "Cl119 2.30, Cl118 2.30, Cl116 2.30, Cl117 2.30", "Cl116": "Sn115 2.30"}, "bader_charges_e": {"Sn115": 2.03, "Cl116": -0.51}, "homo_lumo_gap_eV": {"r²SCAN+rVV10": 4.76, "HSE06-D3(BJ)": 5.73}}, {"state": "the path's start", "is": "a minimum", "energy_eV": -3.01, "lengths_Å": {"H112–Cl116": 2.51, "Sn115–O106": 2.09, "O106–H112": 0.97, "Sn115–Cl116": 2.39}, "stiff_vibrations_per_cm": [3708], "bonded_neighbours_Å": {"O106": "H112 0.97, Zn102 1.98, Sn115 2.09", "H112": "O106 0.97", "Sn115": "O103 2.05, O106 2.09, Cl119 2.36, Cl116 2.39, Cl118 2.45, Cl117 2.71", "Cl116": "Sn115 2.39"}, "bader_charges_e": {"O106": -1.29, "H112": 0.63, "Sn115": 2.26, "Cl116": -0.59, "sum over the atoms from the gas": -0.19}, "gap_eV": {"r²SCAN+rVV10": 1.6, "HSE06-D3(BJ)": 2.92}, "dipole_e_Å": -1.3, "other_bonds_since_the_reactants": "Zn92–Cl117 and O103–Sn115 formed, and Zn92–O103, Zn92–O106, Zn93–O107, Zn94–O106 and Zn95–O103 parted"}, {"state": "saddle 1", "is": "a saddle", "energy_eV": -2.36, "lengths_Å": {"H112–Cl116": 1.8, "Sn115–O106": 2.0, "O106–H112": 1.03, "Sn115–Cl116": 3.34}, "angles_deg": {"O106–H112–Cl116": 159, "Sn115–Cl116–H112": 44, "H112–O106–Sn115": 99, "Cl116–Sn115–O106": 57}, "stiff_vibrations_per_cm": [2500], "bonded_neighbours_Å": {"O106": "H112 1.03, Zn102 1.98, Sn115 2.00", "H112": "O106 1.03", "Sn115": "O106 2.00, O103 2.02, Cl119 2.29, Cl118 2.41, Cl117 2.61", "Cl116": "none"}, "bader_charges_e": {"O106": -1.27, "H112": 0.62, "Sn115": 2.25, "Cl116": -0.73}, "gap_eV": {"r²SCAN+rVV10": 1.6, "HSE06-D3(BJ)": 2.64}, "dipole_e_Å": -1.34, "other_bonds_since_the_reactants": "Zn92–Cl117 and O103–Sn115 formed, and Zn92–O103, Zn92–O106, Zn93–O107, Zn94–O106 and Zn95–O103 parted"}, {"state": "intermediate 1", "is": "a minimum", "energy_eV": -3.5, "lengths_Å": {"H112–Cl116": 2.1, "Sn115–O106": 2.01, "O106–H112": 0.99, "Sn115–Cl116": 4.56}, "stiff_vibrations_per_cm": [3333], "bonded_neighbours_Å": {"O106": "H112 0.99, Sn115 2.01, Zn102 2.07", "H112": "O106 0.99", "Sn115": "O103 1.98, O106 2.01, Cl119 2.31, Cl118 2.40, Cl117 2.55", "Cl116": "Zn93 2.54, Zn99 2.55"}, "bader_charges_e": {"O106": -1.28, "H112": 0.66, "Sn115": 2.25, "Cl116": -0.69}, "gap_eV": {"r²SCAN+rVV10": 1.61, "HSE06-D3(BJ)": 2.91}, "dipole_e_Å": -0.82, "other_bonds_since_the_reactants": "Zn92–Cl117, Zn93–Cl116, Zn99–Cl116 and O103–Sn115 formed, and Zn92–O103, Zn92–O106, Zn93–O107, Zn94–O106 and Zn95–O103 parted"}, {"state": "saddle 2", "is": "a saddle", "energy_eV": -2.01, "lengths_Å": {"H112–Cl116": 1.32, "Sn115–O106": 1.92, "O106–H112": 2.4, "Sn115–Cl116": 4.36}, "angles_deg": {"O106–H112–Cl116": 119, "Sn115–Cl116–H112": 19, "H112–O106–Sn115": 93, "Cl116–Sn115–O106": 43}, "imaginary_wavenumber_per_cm": 264, "stiff_vibrations_per_cm": [2482], "bonded_neighbours_Å": {"O106": "Sn115 1.92, Zn102 1.94", "H112": "Cl116 1.32", "Sn115": "O106 1.92, O103 2.01, Cl119 2.32, Cl118 2.48, Cl117 2.60", "Cl116": "H112 1.32"}, "bader_charges_e": {"O106": -1.19, "H112": 0.4, "Sn115": 2.22, "Cl116": -0.41}, "gap_eV": {"r²SCAN+rVV10": 1.61, "HSE06-D3(BJ)": 2.92}, "dipole_e_Å": -0.87, "other_bonds_since_the_reactants": "Zn92–Cl117 and O103–Sn115 formed, and Zn92–O103, Zn92–O106, Zn93–O107, Zn94–O106 and Zn95–O103 parted"}, {"state": "the path's end", "is": "a minimum", "energy_eV": -2.04, "lengths_Å": {"H112–Cl116": 1.36, "Sn115–O106": 1.92, "O106–H112": 2.87, "Sn115–Cl116": 4.35}, "stiff_vibrations_per_cm": [1962], "bonded_neighbours_Å": {"O106": "Sn115 1.92, Zn102 1.95", "H112": "Cl116 1.36", "Sn115": "O106 1.92, O103 2.01, Cl119 2.32, Cl118 2.52, Cl117 2.56", "Cl116": "H112 1.36"}, "bader_charges_e": {"O106": -1.19, "H112": 0.41, "Sn115": 2.21, "Cl116": -0.47}, "gap_eV": {"r²SCAN+rVV10": 1.61, "HSE06-D3(BJ)": 2.92}, "dipole_e_Å": -0.8, "other_bonds_since_the_reactants": "Zn92–Cl117 and O103–Sn115 formed, and Zn92–O103, Zn92–O106, Zn93–O107, Zn94–O106 and Zn95–O103 parted"}, {"state": "the surface after the step", "is": "a minimum", "lengths_Å": {"Sn115–O106": 1.93}, "bonded_neighbours_Å": {"O106": "Sn115 1.93, Zn102 1.95", "Sn115": "O106 1.93, O103 2.02, Cl119 2.32, Cl118 2.46, Cl117 2.61"}, "bader_charges_e": {"O106": -1.2, "Sn115": 2.21}, "gap_eV": {"r²SCAN+rVV10": 1.6, "HSE06-D3(BJ)": 2.9}, "band_edges_from_the_vacuum_eV": {"r²SCAN+rVV10": {"highest_filled": -6.17, "lowest_empty": -4.57}, "HSE06-D3(BJ)": {"highest_filled": -7.01, "lowest_empty": -4.11}}, "dipole_e_Å": -0.81, "other_bonds_since_the_reactants": "Zn92–Cl117 and O103–Sn115 formed, and Zn92–O103, Zn92–O106, Zn93–O107, Zn94–O106 and Zn95–O103 parted"}, {"state": "the leaving gas", "is": "a molecule of HCl", "lengths_Å": {"H112–Cl116": 1.28}, "stiff_vibrations_per_cm": [2977], "bonded_neighbours_Å": {"H112": "Cl116 1.28", "Cl116": "H112 1.28"}, "bader_charges_e": {"H112": 0.3, "Cl116": -0.3}, "homo_lumo_gap_eV": {"r²SCAN+rVV10": 7.79, "HSE06-D3(BJ)": 8.31}}]}, "structures": {"about": "Positions in Å of the reacting groups and the atoms that hold them, with the vacuum along +z. The slab is periodic in its plane, so two bonded atoms may be printed a cell apart. The minima and saddles are r²SCAN+rVV10's.", "the path's start": "Zn92 0.86 8.02 15.55; Zn102 -1.93 6.47 15.28; O103 -1.17 9.51 17.07; O106 -1.15 6.58 17.09; H112 -1.10 5.76 17.61; Sn115 -1.15 8.08 18.55; Cl116 -0.83 6.25 20.06; Cl117 1.46 8.05 17.80; Cl118 -3.59 8.04 18.39; Cl119 -0.79 9.79 20.14", "saddle 1": "Zn92 0.87 8.01 15.48; Zn102 -1.95 6.47 15.26; O103 -1.61 9.70 17.26; O106 -1.07 6.54 17.03; H112 -1.15 5.73 17.68; Sn115 -1.30 8.03 18.35; Cl116 -1.23 4.81 19.22; Cl117 1.22 8.36 17.79; Cl118 -3.70 7.76 18.31; Cl119 -0.94 8.54 20.55", "saddle 2": "Zn92 0.89 8.02 15.44; Zn102 -1.91 6.46 15.46; O103 -1.69 9.78 17.27; O106 -1.13 6.44 17.23; H112 -3.20 5.59 18.10; Sn115 -1.26 8.06 18.24; Cl116 -3.46 4.31 17.99; Cl117 1.26 8.49 17.73; Cl118 -3.71 7.76 18.46; Cl119 -0.85 8.35 20.50", "the path's end": "Zn92 0.88 8.01 15.43; Zn102 -1.90 6.45 15.44; O103 -1.62 9.72 17.29; O106 -0.89 6.44 17.10; H112 -3.47 5.75 18.14; Sn115 -1.08 8.01 18.19; Cl116 -3.52 4.41 17.92; Cl117 1.38 8.55 17.73; Cl118 -3.57 7.65 18.37; Cl119 -0.76 8.17 20.48"}, "notes_on_the_results": {"doubts": ["By the path's start, Zn93–O107 parted too. The equation doesn't show that, and the energies include it.", "The barrier counts from a well 0.49 eV below the whole adsorbed gas, in which a ligand has passed to the surface (Zn93–Cl116 and Zn99–Cl116 formed). It isn't that of a direct exchange."]}, "run_times": ["search for the step's paths with the learned potential PET-MAD and D3(BJ) (119 atoms): 6,498 s on 16 vCPUs (AMD EPYC).", "first guesses at the step's saddles with the learned potential PET-MAD and D3(BJ) (119 atoms): 428 s on 16 vCPUs (AMD EPYC).", "searches for saddles and their ends with a learned potential, and not DFT, 3 runs (119 atoms): 54 to 1,100 s each on one shared H100.", "turning groups about their bonds, with no energies: 4 s on 4 vCPUs (AMD EPYC).", "relaxations with a learned potential, and not DFT, 2 runs (117 to 119 atoms): 12 to 54 s each on one shared H100.", "checks of the proposed structures with the learned potential PET-MAD and D3(BJ), 2 runs (119 atoms): 31 to 591 s each on 8 vCPUs (AMD EPYC).", "r²SCAN+rVV10 relaxation in VASP, with the learned potential PET-MAD choosing the steps, 10 runs (114 to 119 atoms): 656 to 1,519 s each on 32 vCPUs (AMD EPYC, Intel Xeon).", "r²SCAN+rVV10 single point in VASP, after a rough start in RPBE, 22 runs (114 to 119 atoms): 615 to 2,004 s each on 32 vCPUs (AMD EPYC, Intel Xeon).", "r²SCAN+rVV10 relaxation of a molecule in VASP, with the learned potential PET-MAD choosing the steps, 2 runs (2 to 5 atoms): 98 to 235 s each on 8 vCPUs (AMD EPYC, Intel Xeon).", "r²SCAN+rVV10 single point of a molecule in VASP, after a rough start in RPBE, 4 runs (2 to 5 atoms): 42 to 121 s each on 8 vCPUs (AMD EPYC, Intel Xeon).", "r²SCAN+rVV10 search for saddles and their ends in VASP, with the learned potential PET-MAD choosing the steps, 3 runs (119 atoms): 11,837 to 22,738 s each on 32 vCPUs (AMD EPYC, Intel Xeon).", "search for the lowest product with the learned potential PET-MAD and D3(BJ) (119 atoms): 401 s on 16 vCPUs (AMD EPYC).", "relaxations with the learned potential PET-MAD and D3(BJ) (117 atoms): 75 s on 16 vCPUs (AMD EPYC).", "rev-vdW-DF2 single point of a molecule in VASP, after a rough start in RPBE, 2 runs (2 to 5 atoms): 42 to 46 s each on 8 vCPUs (AMD EPYC).", "RPBE single point of a molecule in VASP, after a rough start in RPBE, 2 runs (2 to 5 atoms): 18 to 24 s each on 8 vCPUs (AMD EPYC).", "HSE06-D3(BJ) single point of a molecule in VASP, after a rough start in RPBE, 2 runs (2 to 5 atoms): 28 to 43 s each on 8 vCPUs (AMD EPYC).", "rev-vdW-DF2 single point in VASP, after a rough start in RPBE, 7 runs (114 to 119 atoms): 468 to 1,098 s each on 16 vCPUs (AMD EPYC, Intel Xeon).", "RPBE single point in VASP, after a rough start in RPBE, 7 runs (114 to 119 atoms): 522 to 766 s each on 16 vCPUs (AMD EPYC, Intel Xeon).", "HSE06-D3(BJ) single point in VASP, after a rough start in RPBE, 7 runs (114 to 119 atoms): 1,058 to 1,432 s each on 32 vCPUs (AMD EPYC, Intel Xeon).", "r²SCAN+rVV10 force constants by finite differences in VASP, 7 runs (114 to 119 atoms): 5,712 to 18,929 s each on 32 vCPUs (AMD EPYC, Intel Xeon).", "r²SCAN+rVV10 force constants by finite differences in VASP, 2 runs (2 to 5 atoms): 353 to 861 s each on 8 vCPUs (AMD EPYC)."]}